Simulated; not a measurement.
{"formula": "Ag2GeTeO6", "space_group": "R3", "property": "Pockels effect", "method": {"name": "r²SCAN perturbation theory for χ⁽²⁾, the Raman tensors, the Born charges and the vibrations at Γ, in a clamped cell at 0 K and at low optical frequency", "program": "The DFT code, with our own scripts for combining those by Veithen, Gonze and Ghosez's formula", "known_error": "In our tests on three crystals whose gaps in r²SCAN are under 1.5 eV, CdSe's r was 0.9 times the measured one, GaAs's 1.4 times, and CuCl's had the wrong sign."}, "notes": ["r is in Voigt's notation, with x along a and z along c. Symmetry gives the entries that aren't listed, and all change sign in the inverted crystal.", "Each largest value is over all polarisations of the light and directions of the field. The field's sense, which isn't given, is the one that makes r positive, and its parts' signs follow that.", "A field E changes the refractive index n by −n³rE/2.", "The values leave out spin–orbit coupling.", "The remaining notes are on the crystal's structure and ground state.", "r²SCAN puts Cu's and Ag's filled d levels too high, so such a compound's gap is typically 0.8 to 1.5 eV too narrow, and can close."], "structure": {"cell": {"a": 5.115, "c": 17.043}, "sites": [["Ag", "3a", 0, 0, 0], ["Ag", "3a", 0, 0, 0.2862], ["Ge", "3a", 0, 0, 0.4788], ["Te", "3a", 0, 0, 0.8062], ["O", "9b", 0.0096, 0.3891, 0.0786], ["O", "9b", 0.0504, 0.7169, 0.5388]], "relaxed_in": "r²SCAN", "starting_structure": "a calculated one, made by putting other elements into a structure from the Materials Project or the Crystallography Open Database and relaxing it with the learned potential PET-OMat"}, "values": {"largest_r_pm_per_V": 1.1, "largest_n3r_pm_per_V": 10.0, "largest_n3r_over_the_permittivity_along_the_field_pm_per_V": 1.05, "of_the_largest_r": {"light_polarised": "along c", "field": "along c", "electrons_part_pm_per_V": 1.54, "ions_part_pm_per_V": -0.44, "clamped_permittivity_along_the_field": 9.51, "vibrations_that_give_most": [{"frequency_cm-1": 124, "part_pm_per_V": -0.44, "kinetic_energy": "54% on Ag, 25% on O and 14% on Te"}, {"frequency_cm-1": 636, "part_pm_per_V": 0.36, "kinetic_energy": "90% on O"}, {"frequency_cm-1": 682, "part_pm_per_V": -0.23, "kinetic_energy": "100% on O"}]}, "r_pm_per_V": {"r33": 1.1, "r22": 0.35, "r41": -0.34, "r51": 0.3, "r11": -0.26, "r13": -0.23}, "electrons_parts_pm_per_V": {"r33": 1.54, "r22": 0.14, "r41": 0.0, "r51": 0.25, "r11": -0.03, "r13": 0.25}, "ions_parts_pm_per_V": {"r33": -0.44, "r22": 0.21, "r41": -0.34, "r51": 0.04, "r11": -0.23, "r13": -0.49}, "refractive_indices_for_light_polarised": {"across c": 2.093, "along c": 2.088}}, "ground_state": {"method": "r²SCAN", "program": "dft", "energy_above_hull_meV_per_atom": 0, "magnetic_order": "none"}, "notes_on_the_results": {"notes": ["The electrons' response keeps r²SCAN's own gap, which is about 0.9 eV on its k-mesh, though a mesh can miss the band edges. The cell is clamped, as above its acoustic resonances, so the part that a piezoelectric strain adds is left out.", "The product n³r is largest for about the same light and field as r.", "The ratio of n³r to the clamped permittivity along the field is largest for about the same light and field as r."]}, "run_times": {"this_property": ["r²SCAN DFPT Raman tensors and χ⁽²⁾ with their ground state (10 atoms, 5×5×5 k-mesh, 9×9×9 k-mesh for the density and further k-points of its own for the field's response): 6.7 min on 16 vCPUs (AMD EPYC).", "r²SCAN DFPT Γ-point phonons, permittivity and Born charges with their ground state (10 atoms, 196 k-points, further k-points of its own for the field's response): 1.8 min on 4 vCPUs (AMD EPYC 9R45).", "Together these used 1.9 vCPU-hours."]}}